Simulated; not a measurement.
{"formula": "BaSnO3", "space_group": "Pm-3m", "property": "formation and cohesive energy", "units": {"formation energy": "eV per atom", "cohesive energy": "eV per atom"}, "notes": ["The measured volume is a single paper's, mostly at room temperature, and other papers' can differ from it by 1 or 2%.", "These energies are for 0 K, without zero-point motion, and without spin–orbit coupling unless their method names it.", "The starting structure is a measured one from the Crystallography Open Database, with 5 atoms in the primitive cell.", "A method without structure_from relaxed the crystal itself. Its time sums all of its runs on this crystal, with any search of magnetic orders. A method with structure_from starts from that ground state, whose runs its time leaves out, and so does one with relaxed_again_from, which then relaxes the crystal by its own method. Runs on elements and free atoms, which many crystals share, are mostly left out too. Machines differ, so like runs' times can differ severalfold. K-points are counted before symmetry."], "calculated": {"the local density approximation": [{"method": "LDA", "program": "our DFT code", "notes": ["Its PAW files were made for PBE, and in tests two programs' LDA formation energies typically differed by 0.01 eV per atom, and by 0.02 in oxides."], "values": {"formation energy": -2.563}, "volume_above_measured_percent": -1.8, "vCPU_hours": 0.028, "longest_run": "Our DFT code, LDA relaxation (5 atoms, 128 k-points, 4 steps): 6 s on 4 vCPUs (Intel Xeon)"}], "GGAs": [{"method": "BLYP", "program": "our DFT code", "values": {"formation energy": -2.149}, "volume_above_measured_percent": 9.0, "vCPU_hours": 0.07, "longest_run": "Our DFT code, BLYP relaxation (5 atoms, 500 k-points, 2 steps): 12 s on 4 vCPUs (Intel Xeon)"}, {"method": "PBE", "program": "VASP 6.6.1", "values": {"formation energy": -2.168}, "volume_above_measured_percent": 5.0}, {"method": "PBE", "program": "our DFT code", "values": {"formation energy": -2.165}, "volume_above_measured_percent": 5.0, "vCPU_hours": 0.01, "longest_run": "Our DFT code, PBE relaxation (5 atoms, 256 k-points, 5 steps): 3 s on 4 vCPUs (Intel Xeon)"}, {"method": "PBEsol", "program": "our DFT code", "values": {"formation energy": -2.298}, "volume_above_measured_percent": 1.0, "vCPU_hours": 0.027, "longest_run": "Our DFT code, PBEsol single point with band energies (5 atoms, 500 k-points, bands at 79 k-points): 9 s on 4 vCPUs (Intel Xeon)"}, {"method": "PBEsol", "program": "VASP 6.6.1", "values": {"formation energy": -2.305}, "volume_above_measured_percent": 1.0}, {"method": "revPBE", "program": "our DFT code", "values": {"formation energy": -1.993}, "volume_above_measured_percent": 7.2, "vCPU_hours": 0.058, "longest_run": "Our DFT code, revPBE relaxation (5 atoms, 256 k-points, 5 steps): 17 s on 4 vCPUs (Intel Xeon)"}, {"method": "RPBE", "program": "our DFT code", "values": {"formation energy": -1.972}, "volume_above_measured_percent": 8.0, "vCPU_hours": 0.046, "longest_run": "Our DFT code, RPBE relaxation (5 atoms, 256 k-points, 5 steps): 10 s on 4 vCPUs (Intel Xeon)"}], "GGAs with dispersion forces": [{"method": "BEEF-vdW", "program": "VASP 6.6.1", "values": {"formation energy": -2.223}, "volume_above_measured_percent": 6.0}, {"method": "optB86b-vdW", "program": "VASP 6.6.1", "values": {"formation energy": -2.412}, "volume_above_measured_percent": 2.6}, {"method": "optB88-vdW", "program": "VASP 6.6.1", "values": {"formation energy": -2.456}, "volume_above_measured_percent": 3.8}, {"method": "PBE+D3", "program": "our DFT code", "values": {"formation energy": -2.293}, "volume_above_measured_percent": 3.0, "vCPU_hours": 0.011, "longest_run": "Our DFT code, PBE+D3 relaxation (5 atoms, 256 k-points, 4 steps): 3 s on 4 vCPUs (Intel Xeon)"}, {"method": "rev-vdW-DF2", "program": "VASP 6.6.1", "values": {"formation energy": -2.387}, "volume_above_measured_percent": 2.9}, {"method": "revPBE+D3", "program": "our DFT code", "values": {"formation energy": -2.228}, "volume_above_measured_percent": 3.4, "vCPU_hours": 0.028, "longest_run": "Our DFT code, revPBE+D3 relaxation (5 atoms, 256 k-points, 4 steps): 8 s on 4 vCPUs (Intel Xeon)"}, {"method": "rVV10", "program": "VASP 6.6.1", "values": {"formation energy": -2.383}, "volume_above_measured_percent": 6.1}, {"method": "vdW-DF-cx", "program": "VASP 6.6.1", "values": {"formation energy": -2.374}, "volume_above_measured_percent": 1.5}, {"method": "vdW-DF2", "program": "VASP 6.6.1", "values": {"formation energy": -2.375}, "volume_above_measured_percent": 11.1}, {"method": "vdW-DF3-opt2", "program": "VASP 6.6.1", "values": {"formation energy": -2.423}, "volume_above_measured_percent": 2.4}], "meta-GGAs": [{"method": "LAK", "program": "VASP 6.6.1", "values": {"formation energy": -2.469}, "volume_above_measured_percent": 4.1}, {"method": "MS2", "program": "VASP 6.6.1", "values": {"formation energy": -2.332}, "volume_above_measured_percent": 1.8}, {"method": "r²SCAN", "program": "our DFT code", "values": {"formation energy": -2.463, "cohesive energy": 5.23}, "volume_above_measured_percent": 1.7, "vCPU_hours": 0.047, "longest_run": "Our DFT code, r²SCAN single point (5 atoms, 128 k-points, spin-polarised): 17 s on 4 vCPUs (Intel Xeon)"}, {"method": "r²SCAN", "program": "VASP 6.6.1", "values": {"formation energy": -2.462, "cohesive energy": 5.2}, "volume_above_measured_percent": 1.8}, {"method": "r²SCAN", "program": "ABINIT 10.8.3", "notes": ["With this program's PAW files, the formation energies of some oxides, nitrides and fluorides lay 0.04 to 0.07 eV per atom from another program's in tests."], "values": {"formation energy": -2.439}, "volume_above_measured_percent": 2.2}, {"method": "r²SCAN+D3", "program": "our DFT code", "values": {"formation energy": -2.532}, "volume_above_measured_percent": 0.8, "vCPU_hours": 0.042, "longest_run": "Our DFT code, r²SCAN+D3 relaxation (5 atoms, 128 k-points, 4 steps): 10 s on 4 vCPUs (Intel Xeon)"}, {"method": "r²SCAN+D4", "program": "our DFT code", "values": {"formation energy": -2.521}, "volume_above_measured_percent": 1.1, "vCPU_hours": 0.02, "longest_run": "Our DFT code, r²SCAN+D4 single point (5 atoms, 128 k-points, spin-polarised): 5 s on 4 vCPUs (Intel Xeon)"}, {"method": "r²SCAN+rVV10", "program": "our DFT code", "values": {"formation energy": -2.559, "cohesive energy": 5.41}, "volume_above_measured_percent": 0.8, "vCPU_hours": 0.082, "longest_run": "Our DFT code, r²SCAN+rVV10 relaxation (5 atoms, 128 k-points, 4 steps): 29 s on 4 vCPUs (Intel Xeon)"}, {"method": "SCAN", "program": "VASP 6.6.1", "values": {"formation energy": -2.448}, "volume_above_measured_percent": 1.5}, {"method": "r²SCAN+rVV10, corrected for spin–orbit coupling", "program": "our DFT code", "structure_from": "r²SCAN+rVV10", "spin_orbit_shift_from": {"formation energy": "r²SCAN+rVV10+SOC in our DFT code"}, "values": {"formation energy": -2.554}, "vCPU_hours": 0.014, "longest_run": "Our DFT code, r²SCAN+rVV10+SOC single point with band energies (5 atoms, 5×5×5 k-mesh, bands at 8 k-points): 13 s on 4 vCPUs (Intel Xeon)"}, {"method": "r²SCAN, corrected for spin–orbit coupling", "program": "our DFT code", "structure_from": "r²SCAN", "spin_orbit_shift_from": {"formation energy": "r²SCAN+SOC in our DFT code"}, "values": {"formation energy": -2.458}, "vCPU_hours": 0.0044, "longest_run": "Our DFT code, r²SCAN+SOC single point with band energies (5 atoms, 5×5×5 k-mesh, bands at 8 k-points): 4 s on 4 vCPUs (Intel Xeon 6975P-C)"}], "hybrid functionals": [{"method": "B3LYP", "program": "our DFT code", "values": {"formation energy": -2.283}, "volume_above_measured_percent": 4.4, "vCPU_hours": 0.45, "longest_run": "Our DFT code, B3LYP relaxation (5 atoms, 5×5×5 k-mesh, 4 steps): 83 s on 16 vCPUs (Intel Xeon)"}, {"method": "HSE06", "program": "our DFT code", "values": {"formation energy": -2.253}, "volume_above_measured_percent": 1.0, "vCPU_hours": 0.5, "longest_run": "Our DFT code, HSE06 relaxation (5 atoms, 5×5×5 k-mesh, 4 steps): 81 s on 16 vCPUs (Intel Xeon)"}, {"method": "HSE06", "program": "VASP 6.6.1", "values": {"formation energy": -2.257}, "volume_above_measured_percent": 1.0}, {"method": "HSE06+D3", "program": "our DFT code", "values": {"formation energy": -2.434}, "volume_above_measured_percent": -1.5, "vCPU_hours": 0.2, "longest_run": "Our DFT code, r²SCAN+rVV10 relaxation (5 atoms, 128 k-points, 4 steps): 29 s on 4 vCPUs (Intel Xeon)"}, {"method": "HSEsol", "program": "our DFT code", "values": {"formation energy": -2.372}, "volume_above_measured_percent": -1.5, "vCPU_hours": 0.51, "longest_run": "Our DFT code, HSEsol relaxation (5 atoms, 5×5×5 k-mesh, 5 steps): 97 s on 16 vCPUs (Intel Xeon)"}, {"method": "PBE0", "program": "our DFT code", "values": {"formation energy": -2.277}, "volume_above_measured_percent": 0.9, "vCPU_hours": 0.32, "longest_run": "Our DFT code, PBE0 relaxation (5 atoms, 5×5×5 k-mesh, 4 steps): 56 s on 16 vCPUs (Intel Xeon)"}, {"method": "r²SCAN0", "program": "our DFT code", "values": {"formation energy": -2.469}, "volume_above_measured_percent": -0.5, "vCPU_hours": 0.45, "longest_run": "Our DFT code, r²SCAN0 relaxation (5 atoms, 5×5×5 k-mesh, 4 steps): 84 s on 16 vCPUs (Intel Xeon)"}, {"method": "r²SCANh", "program": "our DFT code", "values": {"formation energy": -2.465}, "volume_above_measured_percent": 0.8, "vCPU_hours": 0.32, "longest_run": "Our DFT code, r²SCANh relaxation (5 atoms, 5×5×5 k-mesh, 4 steps): 53 s on 16 vCPUs (Intel Xeon)"}, {"method": "HSE06, corrected for spin–orbit coupling", "program": "our DFT code", "structure_from": "HSE06", "spin_orbit_shift_from": {"formation energy": "r²SCAN+SOC in our DFT code"}, "values": {"formation energy": -2.248}, "vCPU_hours": 0.22, "longest_run": "Our DFT code, HSE06+SOC single point (5 atoms, 54 k-points): 47 s on 16 vCPUs (Intel Xeon)"}]}, "without_a_value": [{"methods": ["AM05 in VASP"], "why": "It ran, and gave no value of this that we count. Its report says: Elemental O couldn't be calculated in AM05, so there is no formation energy."}, {"methods": ["revTPSS in VASP"], "why": "Our set-up doesn't run it."}, {"methods": ["r²SCAN-L in VASP"], "why": "Our set-up doesn't run it."}, {"methods": ["OFR2 in VASP"], "why": "Our set-up doesn't run it."}]}